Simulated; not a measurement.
{"formula": "Zr4AgSi4", "space_group": "C2/m", "property": "Bader charges", "method": {"name": "r²SCAN, with Bader's analysis of the density", "program": "our DFT code", "known_error": "In our tests on over 100 crystals, our DFT code's and VASP's mean charges of an element differed by 0.01 e in the median, and by about 0.3 e at most, in perchlorates, where our DFT code's match a calculation with all the electrons."}, "notes": ["Sites are numbered by element in the order of the structure's list, and are given only where an element's atoms differ by 0.05 e or more.", "A Bader charge is not an oxidation state: in a salt it's usually smaller, and in an alloy it also counts how the atoms share the space.", "Our own script averages the atoms' charges, and gives any maximum of the density on a bond between two like atoms of a non-metal or metalloid to those atoms.", "Electrons between the atoms, as in an electride, count as an atom's unless the density has a maximum there."], "values": {"mean_charges_e": {"Zr": 1.39, "Ag": -0.8, "Si": -1.19}, "charges_of_unlike_sites_e": {"Si1": -1.33, "Si2": -1.05}, "mean_basin_volumes_Å3": {"Zr": 15.2, "Ag": 19.3, "Si": 19.7}}, "structure": {"cell": {"a": 9.887, "b": 3.866, "c": 8.883, "beta": 110.61}, "sites": [["Zr", "4i", 0.1064, 0, 0.3835], ["Zr", "4i", 0.2457, 0, 0.8377], ["Ag", "2a", 0, 0, 0], ["Si", "4i", 0.384, 0, 0.3884], ["Si", "4i", 0.4576, 0, 0.1597]], "relaxed_in": "r²SCAN", "starting_structure": "a calculated one from the Open Quantum Materials Database"}, "ground_state": {"method": "r²SCAN", "program": "our DFT code", "energy_above_hull_meV_per_atom": 60, "magnetic_order": "none"}, "run_times": {"this_property": ["Our DFT code, r²SCAN single point with Bader charges (9 atoms, 675 k-points): 13 s on 16 vCPUs (AMD EPYC)."]}}